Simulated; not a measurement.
{"formula": "Ag2WO4", "space_group": "Pnnm", "property": "relaxed structure and ground state", "method": {"name": "PBE", "program": "dft", "in_general": "The crystal is relaxed with density functional theory in a plane-wave PAW code, using PBE, a GGA functional, with spin. DFT starts from a learned potential's guess (PET-MAD or PET-OMat) where that lies near the starting structure, and from the starting structure too where the guess goes far. A few collinear magnetic orders are tried wherever a moment survives, and the relaxation keeps the starting symmetry unless such an order lowers it. All this is at 0 K, for perfectly ordered crystals, without zero-point energy, spin–orbit coupling, a Hubbard U or long-range dispersion forces."}, "values": {"volume_Å3_per_atom": 14.37, "density_g_per_cm3": 7.65, "formation_energy_eV_per_atom": -1.251, "band_gap_eV": 1.69, "least_direct_gap_eV": 1.69, "magnetic_order": "none"}, "structure": {"cell": {"a": 6.179, "b": 10.206, "c": 12.76}, "sites": [["Ag", "2a", 0, 0, 0], ["Ag", "2c", 0, 0.5, 0], ["Ag", "4e", 0, 0, 0.2829], ["Ag", "8h", 0.0131, 0.2454, 0.1435], ["W", "4f", 0, 0.5, 0.3606], ["W", "4g", 0.4831, 0.7257, 0], ["O", "4g", 0.2969, 0.3896, 0], ["O", "4g", 0.3391, 0.9158, 0], ["O", "8h", 0.1642, 0.6546, 0.3932], ["O", "8h", 0.1853, 0.1736, 0.3914], ["O", "8h", 0.1893, 0.426, 0.2722]], "relaxed_in": "PBE", "starting_structure": "a calculated one from the Materials Project", "before_relaxation": {"space_group": "Pnn2", "cell": {"a": 5.95, "b": 11.164, "c": 12.305}, "sites": [["Ag", "2a", 0, 0, 0], ["Ag", "2a", 0, 0, 0.3267], ["Ag", "2a", 0, 0, 0.6621], ["Ag", "2b", 0, 0.5, 0.3111], ["Ag", "4c", 0.0132, 0.2458, 0.1433], ["Ag", "4c", 0.0204, 0.2378, 0.4981], ["W", "2b", 0, 0.5, 0.6748], ["W", "2b", 0, 0.5, 0.964], ["W", "4c", 0.0359, 0.2494, 0.8216], ["O", "4c", 0.1276, 0.8109, 0.9366], ["O", "4c", 0.1354, 0.8114, 0.7086], ["O", "4c", 0.1497, 0.5872, 0.8205], ["O", "4c", 0.1858, 0.5795, 0.5821], ["O", "4c", 0.1921, 0.5751, 0.0567], ["O", "4c", 0.1985, 0.3666, 0.709], ["O", "4c", 0.2005, 0.3657, 0.9319], ["O", "4c", 0.2111, 0.6539, 0.3179]]}}, "notes_on_the_results": {"notes": ["Relaxed Ag₂WO₄: space group Pnnm, 56 atoms in the primitive cell, 14.37 Å³ per atom, 7.65 g/cm³", "The crystal began in space group Pnn2 with 56 atoms in the primitive cell, and ended within 0.03 Å of this higher symmetry.", "Neighbours: Ag1 and Ag2 have 6 O (2 at 2.15 to 2.26 and 4 at 2.94 to 2.97 Å, the nearest two 180° apart) and 4 Ag at 3.10 to 3.18 Å. Ag3 has 4 O (2 at 2.18 and 2 at 2.52 Å, the nearest two 142° apart) and 2 Ag at 3.07 Å [AgO₄, with angles of 91, 109, 113 and 142°]. Ag4 has 5 O (2 at 2.23 to 2.25 and 3 at 2.70 to 2.93 Å, the nearest two 156° apart) and 3 Ag (1 at 3.07, 1 at 3.10 and 1 at 3.18 Å) [1 more O at 3.29 Å]. W1 has 6 O (2 at 1.79, 2 at 1.92 and 2 at 2.21 Å) [WO₆ octahedron, uneven bonds, angles 73 to 102°]. W2 has 6 O (3 at 1.80 to 1.81 and 3 at 2.13 to 2.14 Å) [WO₆ octahedron, uneven bonds, angles 73 to 104°]. O1 and O5 have 1 W at 1.79 to 1.80 Å and 3 Ag (1 at 2.15 to 2.18 and 2 at 2.70 to 2.93 Å). O2 has 3 W (1 at 2.13 and 2 at 2.21 Å) and 1 Ag at 2.26 Å. O3 has 2 W at 1.92 and 2.14 Å and 2 Ag at 2.25 and 2.94 Å. O4 has 1 W at 1.81 Å and 3 Ag (1 at 2.23, 1 at 2.52 and 1 at 2.97 Å). The shortest W–W distance is 3.32 Å and Ag–W 3.57 Å.", "DFT ends in this structure both from the starting structure and from a learned potential's guess.", "Formation energy: −1.251 eV per atom, from fcc Ag (space group Fm-3m), bcc W (space group Im-3m) and O₂ molecules.", "Magnetism: no moments survive from a start with parallel spins.", "Band gap (PBE): 1.69 eV, direct, at a point near k = (0, 0.38, 0). Here k is in the reciprocal axes of the conventional cell."]}, "run_times": {"this_calculation": ["The learned potential PET-MAD, first guess at the structure, which DFT may not use (56 atoms): 23 s on 4 vCPUs (Intel Xeon).", "PBE single point, 2 runs (56 atoms, 12 k-points, spin-polarised): 3.7 to 4.5 min each on 4 vCPUs (Intel Xeon).", "PBE relaxation, 4 runs (56 atoms): from 24 s (8 k-points, 8 steps) to 83 s (48 k-points, 2 steps) on 16 vCPUs, summing to 3.0 min.", "PBE single point with band energies, 3 runs (56 atoms, 12 k-points): from 35 s (bands at 35 k-points) to 45 s (bands at 29 k-points) on 16 vCPUs, summing to 1.9 min.", "Together these used 1.9 vCPU-hours."]}}